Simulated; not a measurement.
{"material": "amorphous SiO₂/largely crystalline HfO₂ with an oxide layer of 75% Be and 25% Mg", "family": "dipole layers between amorphous silica and largely crystalline hafnia", "design": {"dopant": "Be", "codopant": "Mg", "share": 25}, "added_cations_1e14_per_cm2": {"Be": 5.44, "Mg": 1.81}, "method": "Learned potentials made this structure. NEP89 quenched the two films, and PET-MAD relaxed them, and then, with every mass set to 25 u, melted the middle of the stack at 5000 K, held it at 3200 K for 4.5 ps, cooled it to 1400 K in 9 ps and then to 100 K, and relaxed it. r²SCAN at 500 eV (PAW, Γ point, dipole correction) then relaxed it for up to 12 steps, towards 0.12 eV/Å. Atoms tagged 0 stayed where the potentials put them, and those tagged 2 moved as one body. The undoped stacks' and crystalline oxides' values were calculated beforehand in the DFT code, with the same PAW files. A threshold shift is the vacuum step of a blank, which is the same stack with a layer of HfO₂, less this stack's.", "check_against_measurements": "This method missed its check: for six elements, differences between mean shifts were 0.32 V off, where 0.25 was allowed and predicting no change gives 0.44. That supports a large change's direction, and not its size. The other quantities are unchecked. No measured shift was compared for Be.", "limits": "There is no silicon channel, gate metal or fixed charge, and the layer was put at the interface by hand. The potentials have no explicit long-range electrostatics. PET-MAD's energies favour large dipoles more than r²SCAN's do, so it probably exaggerates differences between layers. The slab's free faces can set its gap. The melt's height is fixed by an assumed volume for each oxide, which the added thickness mostly repeats.", "note": "This is one small glass. Its step scatters from glass to glass by 0.6 to 1.2 V, depending on the layer, so only the mean of many is a prediction. A state's shares are as the DFT code divides it among the atoms, and another division would give other shares.", "zero_of_the_shifts": "The blank only adds HfO₂ to HfO₂, which should shift nothing, yet its vacuum step lies 0.26 ± 0.05 V from that of the stack with no layer, for an unknown cause. So the zero of these shifts is unsure by about that much, and those from the blank were mostly more negative than the measured ones.", "threshold_shift_of_all_cells_V": {"mean": 0.016, "standard_error": 0.08, "cells": 127, "mean_from_the_stack_with_no_layer": 0.277}, "r2SCAN": {"vacuum_step_hafnia_less_silica_eV": -0.75, "slab_gap_eV": 4.273, "highest_filled_state_shares": {"Si": 0.0, "O": 0.94, "Hf": 0.04, "Be": 0.01, "Mg": 0.0}, "lowest_empty_state_shares": {"Si": 0.01, "O": 0.4, "Hf": 0.58, "Be": 0.01, "Mg": 0.0}, "threshold_shift_V": -0.877, "largest_force_left_eV_per_angstrom": 0.326, "dopants": {"Be": {"effective_coordination_number": 3.22, "oxygen_bond_angstrom": 1.586, "share_of_its_oxygens_on_Si": 0.47, "share_of_its_oxygens_on_Hf": 0.63}, "Mg": {"effective_coordination_number": 4.21, "oxygen_bond_angstrom": 2.059, "share_of_its_oxygens_on_Si": 0.44, "share_of_its_oxygens_on_Hf": 0.67}}, "Si_O_Si_bridges": 40, "oxygens_on_one_Si": 16, "O_O_bonds": 0}, "structure_from_the_learned_potentials": {"cell_angstrom": [10.5, 10.5, 28.0], "elements": "Si Si O O Si O O Si O Si Si Si O O O O Si Si O O O O Si O O O O O Si O Si O O O O O Si O Si O Si O O O O O O O O O Si O Si Si Si Si O Si O O O O O Si Si O O O O O O Si O O O O O O Hf O O O O O Hf O O Hf O Hf O O Hf O O O Hf Hf O Hf Hf O O Hf O O O O Hf Hf O Hf Hf Hf O O O O Hf O O O O O O O Hf O Hf Hf O O Hf O O O O Hf Hf Hf O Hf O O O Be O Mg O Be Mg O O O Be Be Be Be O O", "tags": "1001111011100101110100101010010110101001110001111110100011100001001110101122122121122222211111211212222112122221212111122211111121222121212111221111111111111111", "positions_angstrom": [[5.704, 8.656, 14.116], [10.06, 7.42, 6.475], [2.42, 7.739, 7.614], [3.194, 8.107, 10.016], [7.386, 1.83, 14.68], [0.609, 3.284, 9.742], [6.647, 4.953, 10.737], [6.4, 3.985, 7.022], [9.059, 9.748, 12.248], [9.983, 3.196, 10.919], [2.967, 1.361, 12.223], [7.18, 6.887, 6.169], [9.618, 8.591, 7.527], [2.066, 8.692, 12.305], [2.889, 2.609, 8.538], [0.863, 9.368, 10.003], [8.483, 0.757, 12.004], [7.848, 4.625, 9.723], [6.654, 5.325, 6.079], [0.809, 6.848, 10.788], [2.307, 5.9, 5.818], [6.117, 7.909, 5.438], [5.134, 5.192, 11.261], [0.992, 3.598, 7.012], [4.197, 4.371, 10.176], [8.722, 7.001, 5.609], [9.037, 7.08, 12.119], [6.251, 1.048, 8.586], [8.091, 9.01, 7.892], [4.843, 6.765, 11.323], [3.432, 8.661, 8.464], [2.226, 0.915, 10.816], [10.185, 4.598, 11.781], [0.709, 1.144, 8.459], [8.536, 3.267, 10.231], [4.889, 4.062, 7.591], [9.901, 6.102, 11.144], [2.571, 5.163, 8.292], [4.986, 8.916, 6.063], [0.512, 9.382, 15.037], [1.639, 0.201, 9.465], [7.529, 6.257, 17.09], [0.806, 8.001, 5.571], [0.138, 6.085, 7.236], [6.625, 2.439, 6.44], [8.899, 9.391, 16.836], [2.538, 0.58, 13.658], [9.554, 5.299, 14.849], [7.325, 0.862, 10.9], [8.963, 5.822, 9.838], [1.663, 8.23, 10.849], [2.778, 10.134, 8.456], [9.799, 8.596, 15.723], [1.266, 2.675, 8.347], [3.678, 4.028, 8.658], [6.469, 0.862, 6.961], [1.818, 7.002, 14.435], [8.454, 8.381, 12.877], [5.364, 10.277, 14.218], [7.447, 4.266, 8.221], [7.717, 10.283, 6.905], [4.834, 8.659, 7.67], [3.55, 8.438, 5.377], [6.556, 10.449, 9.81], [1.484, 5.181, 7.066], [7.299, 7.582, 7.655], [9.742, 1.802, 11.809], [7.801, 9.462, 9.383], [4.978, 4.734, 12.854], [5.354, 0.035, 6.036], [5.382, 9.471, 10.325], [2.321, 7.546, 5.999], [2.948, 0.933, 18.861], [3.41, 2.139, 16.335], [3.69, 4.418, 22.572], [6.135, 7.913, 22.62], [6.814, 8.409, 12.915], [6.455, 6.161, 20.808], [7.572, 0.913, 21.088], [10.133, 7.178, 16.455], [3.734, 6.158, 20.612], [10.333, 7.81, 18.958], [8.046, 2.858, 17.113], [8.988, 9.66, 20.611], [7.572, 4.412, 21.094], [8.942, 7.913, 22.569], [3.689, 0.914, 22.563], [2.323, 7.91, 21.09], [6.13, 0.908, 22.613], [0.948, 5.672, 15.623], [5.804, 2.385, 14.329], [8.832, 8.119, 14.448], [9.794, 9.911, 18.603], [2.532, 7.87, 19.071], [8.936, 0.915, 22.564], [5.363, 10.014, 17.612], [2.328, 9.051, 14.292], [10.236, 6.161, 22.197], [4.817, 4.606, 17.945], [2.323, 4.412, 21.094], [4.988, 9.659, 22.191], [6.454, 2.663, 20.806], [1.208, 9.662, 20.81], [6.66, 4.358, 17.228], [7.957, 0.901, 18.839], [6.134, 4.408, 22.623], [7.746, 4.511, 19.019], [8.982, 2.666, 20.612], [4.986, 6.159, 22.199], [2.32, 0.913, 21.092], [3.733, 2.669, 20.613], [9.113, 6.285, 18.48], [7.575, 7.91, 21.093], [3.782, 2.736, 18.404], [1.204, 6.16, 20.803], [5.644, 2.179, 17.638], [6.415, 4.785, 15.211], [7.691, 7.944, 19.0], [9.406, 2.848, 18.575], [8.94, 4.418, 22.569], [3.736, 9.658, 20.607], [1.203, 2.661, 20.802], [0.044, 1.249, 18.492], [1.214, 9.405, 17.742], [2.54, 4.246, 18.966], [7.074, 0.883, 15.969], [2.308, 2.812, 14.7], [4.264, 7.96, 13.923], [10.235, 9.66, 22.199], [3.446, 6.061, 18.477], [0.885, 7.909, 22.619], [0.879, 0.913, 22.621], [4.985, 2.661, 22.198], [7.444, 0.928, 13.292], [0.883, 4.409, 22.62], [4.786, 7.465, 17.9], [3.692, 7.912, 22.562], [3.206, 9.577, 18.144], [10.234, 2.662, 22.196], [6.479, 8.288, 17.469], [2.454, 2.841, 12.706], [4.924, 0.729, 16.064], [6.459, 9.66, 20.8], [8.982, 6.163, 20.611], [3.365, 9.803, 16.075], [1.155, 7.802, 18.103], [2.842, 4.672, 14.972], [3.578, 6.092, 13.8], [8.582, 2.802, 14.496], [5.601, 1.021, 13.158], [7.873, 6.289, 15.129], [0.583, 3.424, 15.326], [4.566, 1.264, 12.1], [1.896, 6.435, 17.276], [7.194, 1.514, 17.567], [4.712, 8.155, 10.758], [9.639, 3.793, 14.839], [5.715, 4.027, 14.071], [6.416, 8.056, 15.445], [10.19, 4.637, 18.048]]}, "structure_after_r2SCAN": {"cell_angstrom": [10.5, 10.5, 28.0], "elements": "Si Si O O Si O O Si O Si Si Si O O O O Si Si O O O O Si O O O O O Si O Si O O O O O Si O Si O Si O O O O O O O O O Si O Si Si Si Si O Si O O O O O Si Si O O O O O O Si O O O O O O Hf O O O O O Hf O O Hf O Hf O O Hf O O O Hf Hf O Hf Hf O O Hf O O O O Hf Hf O Hf Hf Hf O O O O Hf O O O O O O O Hf O Hf Hf O O Hf O O O O Hf Hf Hf O Hf O O O Be O Mg O Be Mg O O O Be Be Be Be O O", "tags": "1001111011100101110100101010010110101001110001111110100011100001001110101122122121122222211111211212222112122221212111122211111121222121212111221111111111111111", "positions_angstrom": [[5.958, 8.98, 13.772], [10.06, 7.42, 6.475], [2.42, 7.739, 7.614], [3.206, 8.077, 9.98], [7.934, 1.932, 14.269], [0.523, 3.375, 9.609], [6.664, 5.322, 10.536], [6.4, 3.985, 7.022], [9.294, 9.559, 11.715], [9.978, 3.2, 10.83], [3.03, 1.578, 12.0], [7.18, 6.887, 6.169], [9.618, 8.591, 7.527], [2.22, 8.862, 12.176], [2.889, 2.609, 8.538], [0.876, 9.343, 9.934], [8.758, 0.594, 11.812], [7.884, 4.722, 9.683], [6.654, 5.325, 6.079], [0.883, 6.866, 10.85], [2.307, 5.9, 5.818], [6.117, 7.909, 5.438], [5.177, 5.248, 11.179], [0.992, 3.598, 7.012], [4.248, 4.389, 10.138], [8.722, 7.001, 5.609], [9.027, 6.903, 12.056], [6.251, 1.048, 8.586], [8.091, 9.01, 7.892], [4.658, 6.762, 11.434], [3.432, 8.661, 8.464], [2.196, 0.973, 10.732], [10.298, 4.548, 11.724], [0.709, 1.144, 8.459], [8.428, 3.366, 10.378], [4.889, 4.062, 7.591], [10.009, 6.031, 11.092], [2.571, 5.163, 8.292], [4.986, 8.916, 6.063], [0.742, 9.667, 14.675], [1.625, 0.197, 9.435], [7.93, 6.615, 16.66], [0.806, 8.001, 5.571], [0.138, 6.085, 7.236], [6.625, 2.439, 6.44], [9.234, 9.677, 16.484], [2.821, 0.825, 13.473], [10.034, 5.426, 14.569], [7.261, 0.77, 11.103], [9.128, 5.789, 9.733], [1.702, 8.265, 10.818], [2.778, 10.134, 8.456], [10.07, 8.84, 15.356], [1.266, 2.675, 8.347], [3.678, 4.028, 8.658], [6.469, 0.862, 6.961], [2.158, 7.264, 14.312], [8.622, 8.378, 12.576], [5.705, 10.615, 13.726], [7.447, 4.266, 8.221], [7.717, 10.283, 6.905], [4.834, 8.659, 7.67], [3.55, 8.438, 5.377], [6.52, 10.459, 9.851], [1.484, 5.181, 7.066], [7.299, 7.582, 7.655], [9.919, 1.661, 11.402], [7.77, 9.503, 9.371], [5.201, 4.713, 12.719], [5.354, 0.035, 6.036], [5.344, 9.472, 10.35], [2.321, 7.546, 5.999], [3.414, 1.359, 18.489], [3.947, 2.455, 15.937], [4.247, 4.827, 22.166], [6.692, 8.321, 22.214], [7.004, 8.511, 12.592], [7.012, 6.569, 20.401], [8.129, 1.321, 20.681], [10.455, 7.45, 16.109], [4.291, 6.566, 20.205], [10.822, 8.211, 18.549], [8.593, 3.216, 16.682], [9.546, 10.069, 20.204], [8.13, 4.82, 20.687], [9.5, 8.322, 22.162], [4.246, 1.322, 22.156], [2.88, 8.318, 20.683], [6.687, 1.317, 22.206], [1.297, 5.832, 15.518], [6.406, 2.481, 13.686], [9.082, 8.272, 14.139], [10.28, 10.28, 18.186], [3.033, 8.295, 18.692], [9.494, 1.323, 22.158], [5.795, 10.446, 17.301], [2.604, 9.258, 14.129], [10.794, 6.569, 21.79], [5.276, 5.018, 17.509], [2.881, 4.82, 20.688], [5.545, 10.067, 21.785], [7.011, 3.071, 20.399], [1.766, 10.07, 20.403], [7.132, 4.672, 16.87], [8.47, 1.298, 18.44], [6.691, 4.816, 22.217], [8.323, 4.898, 18.595], [9.539, 3.074, 20.205], [5.543, 6.568, 21.793], [2.877, 1.321, 20.686], [4.29, 3.077, 20.207], [9.576, 6.7, 18.04], [8.132, 8.319, 20.687], [4.302, 3.137, 18.012], [1.762, 6.569, 20.396], [6.182, 2.638, 17.315], [6.894, 4.92, 14.839], [8.204, 8.306, 18.605], [9.951, 3.238, 18.126], [9.498, 4.827, 22.163], [4.294, 10.067, 20.201], [1.76, 3.07, 20.396], [0.542, 1.626, 18.064], [1.698, 9.79, 17.324], [3.047, 4.637, 18.566], [7.483, 1.233, 15.667], [2.561, 2.989, 14.457], [4.534, 8.261, 13.632], [10.793, 10.069, 21.792], [3.937, 6.472, 18.091], [1.442, 8.317, 22.213], [1.436, 1.321, 22.215], [5.542, 3.07, 21.792], [8.395, 0.683, 13.371], [1.441, 4.817, 22.213], [5.291, 7.866, 17.581], [4.25, 8.32, 22.155], [3.691, 9.998, 17.809], [10.792, 3.07, 21.79], [6.947, 8.713, 17.11], [2.45, 3.035, 12.454], [5.376, 1.014, 15.662], [7.016, 10.068, 20.393], [9.54, 6.571, 20.205], [3.844, 10.098, 15.732], [1.671, 8.209, 17.749], [3.029, 4.888, 14.693], [3.828, 6.349, 13.507], [8.969, 3.062, 13.983], [5.705, 1.338, 12.671], [8.364, 6.368, 14.72], [0.875, 3.43, 15.254], [4.609, 1.602, 11.702], [2.335, 6.861, 16.973], [7.687, 1.915, 17.185], [4.63, 8.182, 10.831], [10.036, 3.908, 14.595], [6.201, 4.107, 13.729], [6.68, 8.606, 15.146], [10.725, 5.064, 17.487]]}, "run_times": ["melt and quench of 2 cells with the learned potential PET-MAD, 64 runs (160 atoms): 1,995 to 9,053 s each on 4 vCPUs (AMD EPYC, Intel Xeon).", "r²SCAN relaxation, 128 runs (160 atoms): 138 to 1,126 s each on 16 vCPUs (AMD EPYC, Intel Xeon).", "HSE06 single point, 4 runs (160 atoms): 583 to 738 s each on 16 vCPUs (Intel Xeon)."]}